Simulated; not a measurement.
{"formula": "Au3TaTe4", "space_group": "P-43m", "property": "surface energy and band edges", "of": {"face": "(1 0 0)", "terminations": ["Au, with 2 Te at 1.53 Å beneath it as cut", "2 Te, with Au2Ta at 1.57 Å beneath it as cut"]}, "method": {"name": "r²SCAN+rVV10 on a slab", "program": "dft"}, "notes": ["The cut breaks 5.2 Au–Te (2.70 Å) bonds per nm², besides 2.6 Au–Ta (3.11 Å) contacts, for the two new faces together.", "The slab's two sides differ, so its energy and stress are their means, and any pair of numbers is in the order of the terminations.", "The slab is bare and stoichiometric. A learned potential (PET-OMat) chose its cut.", "The values leave out spin–orbit coupling.", "The remaining notes are on the crystal's structure and ground state.", "The gap in r²SCAN+rVV10 is typically 20 to 30% too narrow, by our tests."], "caution": "Some of these results are doubtful; see the notes after them.", "structure": {"cell": {"a": 6.212}, "sites": [["Au", "3c", 0, 0.5, 0.5], ["Ta", "1b", 0.5, 0.5, 0.5], ["Te", "4e", 0.2468, 0.2468, 0.2468]], "relaxed_in": "r²SCAN+rVV10", "starting_structure": "a calculated one from the Alexandria database", "slab": {"atoms": 32, "thickness_A": 24.8, "surface_cell": {"a": 6.21, "b": 6.21, "gamma": 90.0}}}, "values": {"mean_surface_energy_J_per_m2": null, "ionisation_energy_eV": null, "electron_affinity_eV": null}, "ground_state": {"method": "r²SCAN+rVV10", "program": "dft", "energy_above_hull_meV_per_atom": 8, "magnetic_order": "none"}, "notes_on_the_results": {"notes": ["As cut, the slab has an electric field inside, from a polar cut or from charge that passes between its sides, and it wasn't relaxed. Another termination of this face needn't have one. Such a field tilts a slab's levels, and makes its energy depend on its thickness. So its figures are unreliable, and none is given as a value."], "on_the_method": {"known_error": "None applies, since it gives no value."}}, "run_times": {"this_property": ["The learned potential PET-OMat, first guess at the structure, which DFT may not use (8 atoms): 12 s on 4 vCPUs (AMD EPYC).", "The learned potential PET-OMat, screening and relaxations of candidate slabs, 3 runs (at most 128 atoms): from 48 s (1 face) to 2.4 min (8 faces) on 16 vCPUs, summing to 4.3 min.", "r²SCAN+rVV10 single point, 11 runs (cell with vacuum): from 22 s (48 atoms, 4 k-points) to 2.2 min (32 atoms, 81 k-points) on 16 vCPUs (Intel Xeon), summing to 10 min.", "r²SCAN+rVV10 single point, 9 runs: from 10 s (8 atoms, 4×4×4 k-mesh) to 2.7 min (8 atoms, 931 k-points) on 4 vCPUs (Intel Xeon), summing to 7.1 min.", "r²SCAN+rVV10 relaxation in a fixed cell, 7 runs (cell with vacuum): from 23 s (24 atoms, 6 k-points, 5 steps) to 1.8 min (64 atoms, 4 k-points, 4 steps) on 16 vCPUs (Intel Xeon), summing to 7.8 min.", "r²SCAN+rVV10 single point with band energies, 3 runs (cell with vacuum): from 1.7 min (40 atoms, 49 k-points, bands at 7 k-points) to 2.3 min (40 atoms, 12 k-points, bands at 20 k-points) on 16 vCPUs (Intel Xeon), summing to 6.1 min.", "r²SCAN+rVV10 single point with band energies, 2 runs (8 atoms, bands at 1 k-point): 9 s (54 k-points) and 9 s (32 k-points) on 4 vCPUs (Intel Xeon).", "HSE06 single point with band energies (8 atoms, 54 k-points, bands at 4 k-points): 41 s on 16 vCPUs (Intel Xeon).", "HSE06 single point, 3 runs (cell with vacuum): from 59 s (24 atoms, 4 k-points) to 3.1 min (48 atoms, 4 k-points) on 16 vCPUs (Intel Xeon), summing to 6.9 min.", "Together these used 10 vCPU-hours.", "These runs were for 4 cuts of its faces together."]}}